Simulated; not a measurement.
{"formula": "K2CeCrSe4", "space_group": "P2/m", "property": "magnetic ground state among collinear orders", "method": {"name": "r²SCAN+rVV10", "program": "dft", "known_error": "On compounds of Ce, Yb and the actinides in our tests, it told rightly whether a magnet has a net moment or is an antiferromagnet in 29 of 41, and gave moments to 30 of 43 that have no magnetic order. Its competing phases and elements may have used any of our builds. Put on one zero, their energies agreed within 0.13 meV per atom in nine of ten, but about one magnetic run in fifty ended in another state."}, "notes": ["The moments are spins alone, and a site's is that within a sphere whose radius is about 0.4 of its atom's shortest bond.", "A label such as Se1 counts that element's sites, in the structure's order.", "The polarisation is averaged over about 0.1 eV.", "r²SCAN leaves the 4f electron of trivalent Ce at the Fermi level, which can make an insulator a metal. A partly filled 4f shell has several states in r²SCAN, and a calculation can end in one that is up to 0.1 eV per atom above the lowest.", "Without a U, r²SCAN+rVV10 can turn an insulating sulfide or selenide with moments into a metal, as r²SCAN did GaV₄S₈ in our tests, though most such metals had no gap in HSE06 either.", "r²SCAN+rVV10 can give a metal moments that are too large, or that the real one lacks, and can choose the wrong order.", "The moment on Ce is the spin alone, without the orbital moment, which opposes the spin and is usually larger."], "caution": "Some of these results are doubtful; see the notes after them.", "values": {"magnetic_order": "ferromagnetic", "kind_of_order_is_decided_in_this_method": false, "net_moment_μB_per_formula_unit": 4.0, "magnetisation_T": 0.21, "site_moments_μB": {"Ce": 0.91, "Cr": 3.17, "Se1": -0.05, "Se2": -0.1}, "spin_polarisation_at_fermi_level_percent": 100, "whole_band_gap_of_the_insulating_spin_eV": 2.2, "list_of_orders": [{"order": "parallel spins", "energy_meV_per_magnetic_atom": 0}, {"order": "spins opposed in none of the Cr–Cr pairs at 4.11 Å, none at 7.04 Å and all of the Ce–Cr pairs at 7.89 Å", "energy_meV_per_magnetic_atom": 1.9}, {"order": "spins opposed in none of the Cr–Cr pairs at 4.11 Å, all at 7.04 Å and half of the Ce–Cr pairs at 7.89 Å", "energy_meV_per_magnetic_atom": 8.7}, {"order": "spins opposed in all of the Cr–Cr pairs at 4.11 Å, all at 7.04 Å and half of the Ce–Cr pairs at 7.89 Å", "energy_meV_per_magnetic_atom": 22}]}, "structure": {"cell": {"a": 7.041, "b": 4.113, "c": 7.906, "beta": 107.59}, "sites": [["K", "1a", 0, 0, 0], ["K", "1e", 0.5, 0.5, 0], ["Ce", "1f", 0, 0.5, 0.5], ["Cr", "1g", 0.5, 0, 0.5], ["Se", "2m", 0.2647, 0, 0.7056], ["Se", "2n", 0.296, 0.5, 0.3088]], "relaxed_in": "r²SCAN+rVV10", "starting_structure": "a calculated one from the Alexandria database"}, "ground_state": {"method": "r²SCAN+rVV10", "program": "dft", "energy_above_hull_meV_per_atom": 92}, "notes_on_the_results": {"notes": ["By their coarse meshes of k-points, the list's energies can be several meV off.", "The magnetic order is undecided, since the lowest states are too close to rank with confidence. One of them has opposed spins and no net moment, and the values are for another.", "This is the lowest state found from eight collinear starts. The list's distances and energies, per Ce or Cr atom, are from rougher runs with fewer k-points, on the structure relaxed from parallel spins. With the full k-points, and relaxed only where that promised a gain, the best other state lies 1.6 meV per Ce or Cr atom higher. The list leaves out further states, from +14.9 up.", "It is a half-metal, with its gap in the minority spin.", "The search for the ground state has two passes, and its times and messages cover both. That descent is used where it ends clearly lower. The competing phases had no such descent, so a magnetic one may have a lower state too, which would raise the crystal against it. Other runs, those with parallel spins too, may have ended in higher fillings of the orbitals with no warning, so the differences between the magnetic orders can be off either way.", "The filling of the orbitals can lower the symmetry, and so split sites and k-points that would be equivalent. The space group, polarity and names of k-points here are those of the structure with any slight distortion averaged out."]}}